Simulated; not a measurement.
{"material": "amorphous SiO₂/largely crystalline HfO₂ with an oxide layer of 50% Nb and 50% Zr", "family": "dipole layers between amorphous silica and largely crystalline hafnia", "design": {"dopant": "Nb", "codopant": "Zr", "share": 50}, "added_cations_1e14_per_cm2": {"Nb": 3.63, "Zr": 3.63}, "method": "Learned potentials made this structure. NEP89 quenched the two films, and PET-MAD relaxed them, and then, with every mass set to 25 u, melted the middle of the stack at 5000 K, held it at 3200 K for 4.5 ps, cooled it to 1400 K in 9 ps and then to 100 K, and relaxed it. r²SCAN at 500 eV (PAW, Γ point, dipole correction) then relaxed it for up to 12 steps, towards 0.12 eV/Å. Atoms tagged 0 stayed where the potentials put them, and those tagged 2 moved as one body. The undoped stacks' and crystalline oxides' values were calculated beforehand in the DFT code, with the same PAW files. A threshold shift is the vacuum step of a blank, which is the same stack with a layer of HfO₂, less this stack's.", "check_against_measurements": "This method missed its check: for six elements, differences between mean shifts were 0.32 V off, where 0.25 was allowed and predicting no change gives 0.44. That supports a large change's direction, and not its size. The other quantities are unchecked. No measured shift was compared for Nb. No measured shift was compared for Zr.", "limits": "There is no silicon channel, gate metal or fixed charge, and the layer was put at the interface by hand. The potentials have no explicit long-range electrostatics. PET-MAD's energies favour large dipoles more than r²SCAN's do, so it probably exaggerates differences between layers. The slab's free faces can set its gap. The melt's height is fixed by an assumed volume for each oxide, which the added thickness mostly repeats.", "note": "This is one small glass. Its step scatters from glass to glass by 0.6 to 1.2 V, depending on the layer, so only the mean of many is a prediction. A state's shares are as the DFT code divides it among the atoms, and another division would give other shares.", "zero_of_the_shifts": "The blank only adds HfO₂ to HfO₂, which should shift nothing, yet its vacuum step lies 0.26 ± 0.05 V from that of the stack with no layer, for an unknown cause. So the zero of these shifts is unsure by about that much, and those from the blank were mostly more negative than the measured ones. This layer's mean shift is negative from the blank and positive from the stack with no layer, so the calculation doesn't show which way it moves a threshold.", "threshold_shift_of_all_cells_V": {"mean": -0.132, "standard_error": 0.067, "cells": 126, "mean_from_the_stack_with_no_layer": 0.133}, "r2SCAN": {"vacuum_step_hafnia_less_silica_eV": -1.296, "slab_gap_eV": 3.736, "highest_filled_state_shares": {"O": 0.96, "Si": 0.0, "Hf": 0.02, "Nb": 0.01, "Zr": 0.01}, "lowest_empty_state_shares": {"O": 0.33, "Si": 0.0, "Hf": 0.06, "Nb": 0.47, "Zr": 0.14}, "threshold_shift_V": -0.481, "largest_force_left_eV_per_angstrom": 0.042, "dopants": {"Nb": {"effective_coordination_number": 4.55, "oxygen_bond_angstrom": 1.905, "share_of_its_oxygens_on_Si": 0.05, "share_of_its_oxygens_on_Hf": 0.68}, "Zr": {"effective_coordination_number": 5.76, "oxygen_bond_angstrom": 2.107, "share_of_its_oxygens_on_Si": 0.62, "share_of_its_oxygens_on_Hf": 0.29}}, "Si_O_Si_bridges": 40, "oxygens_on_one_Si": 16, "O_O_bonds": 0}, "structure_from_the_learned_potentials": {"cell_angstrom": [10.5, 10.5, 30.0], "elements": "O O Si O Si Si Si O O O O Si O O O O O O O Si O Si O Si O Si Si O O Si O Si O O O O O Si O O Si O Si Si O O Si O O O O Si Si O O O Si O Si O O O O O O O O Si O Si Si O O O O O Hf O O Hf Hf Hf O O Hf O O O O O Hf O O Hf Hf Hf Hf O O O O O Hf O Hf O O O Hf O O O O O O O Hf Hf Hf Hf Hf O Hf Hf O O O O O O Hf O O Hf O O O Hf O O Hf O O O O Nb O O O Nb O O O Zr Zr O O O O O O O O Zr Nb Nb O O Zr O", "tags": "10101110010010010110101010010010010000111011101000000100111001110110001011212111111121122221121212111121122121122222111111212111111121111221111111111111111111111111111111", "positions_angstrom": [[3.353, 1.184, 10.055], [4.858, 1.587, 7.774], [4.991, 6.867, 9.692], [4.294, 5.002, 6.853], [0.92, 4.102, 11.675], [3.283, 2.005, 11.437], [3.2, 5.908, 12.163], [9.667, 4.363, 6.257], [8.791, 8.791, 8.4], [2.161, 3.143, 11.234], [9.619, 6.216, 7.92], [8.195, 3.984, 6.878], [4.128, 6.015, 10.801], [8.882, 0.385, 5.306], [7.023, 5.058, 6.522], [10.103, 3.894, 10.657], [2.601, 3.229, 6.041], [1.789, 2.213, 15.143], [7.498, 2.912, 10.786], [2.325, 1.642, 6.142], [6.384, 9.043, 13.004], [7.65, 1.052, 6.152], [9.115, 2.397, 15.418], [9.894, 7.629, 8.657], [6.204, 3.545, 16.275], [5.708, 5.776, 7.11], [1.197, 8.036, 6.381], [5.396, 5.993, 15.063], [0.794, 8.129, 7.978], [0.125, 5.529, 6.827], [9.885, 7.234, 12.972], [8.999, 10.402, 8.406], [2.305, 1.253, 7.745], [8.181, 1.409, 17.937], [0.942, 1.291, 5.399], [7.701, 0.554, 7.704], [5.988, 5.991, 8.697], [3.509, 1.893, 8.652], [4.371, 9.609, 11.321], [7.095, 6.789, 13.014], [7.766, 7.539, 16.687], [0.524, 9.231, 5.528], [8.532, 0.159, 11.293], [5.929, 9.246, 11.435], [0.5, 3.668, 13.197], [8.339, 3.732, 8.475], [10.255, 8.067, 11.65], [3.242, 3.494, 8.661], [4.696, 9.592, 7.218], [5.389, 7.23, 6.448], [7.774, 2.646, 6.099], [4.857, 0.524, 6.517], [4.173, 8.086, 7.125], [7.984, 5.418, 10.723], [3.883, 7.493, 8.619], [3.593, 0.827, 5.533], [8.544, 4.011, 10.081], [1.16, 8.808, 11.634], [7.504, 5.448, 12.292], [1.544, 5.079, 7.487], [6.196, 0.616, 5.618], [4.837, 2.499, 11.543], [3.521, 7.35, 12.937], [10.031, 7.348, 10.229], [0.556, 6.672, 5.76], [9.275, 0.446, 9.891], [1.642, 5.597, 11.682], [10.387, 0.167, 5.886], [2.803, 8.039, 6.265], [2.924, 4.26, 7.256], [6.319, 2.97, 11.915], [10.269, 0.291, 7.496], [4.968, 2.747, 21.428], [8.425, 1.07, 21.9], [6.054, 4.504, 22.87], [5.419, 1.551, 18.48], [1.779, 6.25, 23.847], [5.0, 6.257, 21.41], [0.886, 8.323, 16.818], [1.467, 6.244, 20.084], [3.507, 1.167, 18.243], [9.954, 2.588, 17.188], [5.735, 4.258, 18.742], [8.431, 8.0, 21.911], [9.464, 1.002, 23.625], [7.743, 6.23, 20.273], [0.008, 0.134, 19.936], [6.052, 1.004, 22.878], [8.25, 2.751, 23.972], [3.108, 8.002, 23.809], [6.942, 6.256, 22.252], [9.283, 9.675, 14.897], [1.366, 6.128, 15.14], [1.779, 9.748, 23.851], [4.043, 7.968, 21.956], [6.942, 2.753, 22.253], [1.615, 2.98, 20.108], [8.248, 6.246, 23.968], [9.017, 7.012, 15.725], [10.16, 2.649, 19.366], [4.082, 9.719, 14.108], [7.718, 9.709, 20.249], [9.466, 4.502, 23.612], [0.313, 0.717, 17.001], [1.99, 4.28, 14.978], [3.104, 1.0, 23.798], [0.027, 2.744, 22.909], [1.911, 6.376, 18.054], [6.942, 9.754, 22.256], [8.436, 4.423, 21.884], [2.488, 6.302, 21.989], [8.247, 9.748, 23.978], [0.026, 6.249, 22.912], [0.026, 9.748, 22.92], [6.051, 8.004, 22.879], [0.739, 4.497, 24.685], [4.021, 4.519, 21.924], [4.062, 1.015, 22.001], [9.038, 2.769, 13.569], [8.981, 4.521, 19.834], [0.207, 6.287, 16.705], [2.686, 9.737, 18.37], [9.464, 8.002, 23.621], [8.824, 7.881, 19.808], [3.106, 4.504, 23.797], [2.819, 1.024, 20.227], [7.545, 2.76, 20.149], [2.524, 9.706, 22.001], [3.704, 4.374, 16.006], [6.867, 2.522, 13.373], [5.221, 5.404, 17.186], [4.974, 9.756, 21.401], [0.739, 1.002, 24.694], [8.729, 0.957, 19.835], [8.392, 8.401, 17.897], [0.325, 8.008, 20.329], [4.53, 6.942, 18.276], [1.778, 2.749, 23.845], [0.738, 7.996, 24.692], [2.896, 7.893, 20.073], [1.652, 9.63, 20.183], [0.391, 4.616, 20.647], [8.468, 3.942, 17.917], [2.504, 2.761, 21.995], [8.984, 9.166, 11.86], [3.069, 7.898, 17.748], [1.59, 10.032, 14.432], [6.943, 10.45, 10.958], [6.876, 8.325, 15.519], [6.733, 2.85, 18.01], [2.768, 0.985, 12.572], [2.884, 4.579, 20.134], [0.485, 4.239, 16.563], [5.282, 4.039, 14.444], [5.095, 7.952, 14.449], [3.762, 0.579, 16.382], [5.993, 7.916, 10.456], [4.344, 2.311, 14.24], [6.957, 6.301, 17.256], [3.455, 4.753, 13.318], [3.748, 8.026, 16.059], [8.515, 4.632, 13.21], [9.058, 1.18, 12.386], [8.321, 8.216, 13.813], [0.356, 9.827, 15.817], [3.139, 1.009, 14.717], [2.213, 2.623, 18.245], [9.938, 6.149, 18.816], [2.839, 9.365, 12.516], [6.062, 4.583, 12.316]]}, "structure_after_r2SCAN": {"cell_angstrom": [10.5, 10.5, 30.0], "elements": "O O Si O Si Si Si O O O O Si O O O O O O O Si O Si O Si O Si Si O O Si O Si O O O O O Si O O Si O Si Si O O Si O O O O Si Si O O O Si O Si O O O O O O O O Si O Si Si O O O O O Hf O O Hf Hf Hf O O Hf O O O O O Hf O O Hf Hf Hf Hf O O O O O Hf O Hf O O O Hf O O O O O O O Hf Hf Hf Hf Hf O Hf Hf O O O O O O Hf O O Hf O O O Hf O O Hf O O O O Nb O O O Nb O O O Zr Zr O O O O O O O O Zr Nb Nb O O Zr O", "tags": "10101110010010010110101010010010010000111011101000000100111001110110001011212111111121122221121212111121122121122222111111212111111121111221111111111111111111111111111111", "positions_angstrom": [[3.331, 1.163, 10.038], [4.858, 1.587, 7.774], [4.982, 6.855, 9.687], [4.294, 5.002, 6.853], [0.89, 4.079, 11.651], [3.247, 1.973, 11.422], [3.167, 5.872, 12.123], [9.667, 4.363, 6.257], [8.791, 8.791, 8.4], [2.123, 3.108, 11.222], [9.619, 6.216, 7.92], [8.195, 3.984, 6.878], [4.118, 5.981, 10.778], [8.882, 0.385, 5.306], [7.023, 5.058, 6.522], [10.075, 3.874, 10.643], [2.601, 3.229, 6.041], [1.704, 2.159, 15.116], [7.474, 2.887, 10.764], [2.325, 1.642, 6.142], [6.34, 9.025, 12.987], [7.65, 1.052, 6.152], [9.068, 2.33, 15.383], [9.894, 7.629, 8.657], [6.133, 3.48, 16.214], [5.708, 5.776, 7.11], [1.197, 8.036, 6.381], [5.33, 5.943, 15.03], [0.794, 8.129, 7.978], [0.125, 5.529, 6.827], [9.795, 7.188, 12.952], [8.999, 10.402, 8.406], [2.305, 1.253, 7.745], [8.096, 1.34, 17.865], [0.942, 1.291, 5.399], [7.701, 0.554, 7.704], [5.988, 5.991, 8.697], [3.509, 1.893, 8.652], [4.332, 9.595, 11.3], [6.997, 6.75, 13.004], [7.678, 7.471, 16.643], [0.524, 9.231, 5.528], [8.499, 0.135, 11.28], [5.891, 9.24, 11.42], [0.456, 3.651, 13.17], [8.339, 3.732, 8.475], [10.193, 8.029, 11.648], [3.242, 3.494, 8.661], [4.696, 9.592, 7.218], [5.389, 7.23, 6.448], [7.774, 2.646, 6.099], [4.857, 0.524, 6.517], [4.173, 8.086, 7.125], [7.956, 5.395, 10.736], [3.883, 7.493, 8.619], [3.593, 0.827, 5.533], [8.517, 3.999, 10.08], [1.093, 8.779, 11.65], [7.448, 5.415, 12.295], [1.544, 5.079, 7.487], [6.196, 0.616, 5.618], [4.803, 2.454, 11.532], [3.476, 7.312, 12.894], [10.01, 7.32, 10.221], [0.556, 6.672, 5.76], [9.264, 0.435, 9.893], [1.609, 5.573, 11.636], [10.387, 0.167, 5.886], [2.803, 8.039, 6.265], [2.924, 4.26, 7.256], [6.288, 2.924, 11.89], [10.269, 0.291, 7.496], [4.849, 2.66, 21.364], [8.304, 0.986, 21.831], [5.93, 4.418, 22.802], [5.326, 1.481, 18.425], [1.655, 6.164, 23.779], [4.883, 6.172, 21.346], [0.807, 8.245, 16.772], [1.365, 6.157, 20.021], [3.414, 1.088, 18.204], [9.903, 2.513, 17.15], [5.657, 4.192, 18.681], [8.306, 7.917, 21.849], [9.34, 0.915, 23.557], [7.638, 6.15, 20.212], [-0.133, -0.003, 19.837], [5.928, 0.917, 22.81], [8.126, 2.665, 23.904], [2.985, 7.916, 23.741], [6.818, 6.17, 22.184], [9.204, 9.633, 14.859], [1.283, 6.071, 15.094], [1.655, 9.661, 23.783], [3.923, 7.884, 21.895], [6.818, 2.666, 22.185], [1.512, 2.897, 20.053], [8.124, 6.16, 23.9], [8.933, 6.96, 15.684], [10.053, 2.548, 19.335], [4.018, 9.673, 14.078], [7.588, 9.624, 20.193], [9.342, 4.416, 23.544], [0.24, 0.63, 16.958], [1.916, 4.232, 14.938], [2.981, 0.913, 23.73], [-0.096, 2.658, 22.841], [1.824, 6.295, 17.995], [6.818, 9.667, 22.188], [8.313, 4.332, 21.816], [2.378, 6.213, 21.923], [8.124, 9.661, 23.91], [-0.097, 6.163, 22.844], [-0.098, 9.661, 22.852], [5.928, 7.917, 22.811], [0.615, 4.411, 24.617], [3.904, 4.435, 21.865], [3.944, 0.928, 21.946], [8.986, 2.737, 13.547], [8.878, 4.44, 19.774], [0.118, 6.212, 16.655], [2.582, 9.665, 18.314], [9.34, 7.916, 23.553], [8.726, 7.8, 19.758], [2.983, 4.417, 23.729], [2.7, 0.943, 20.171], [7.426, 2.673, 20.078], [2.403, 9.618, 21.937], [3.624, 4.344, 15.974], [6.836, 2.462, 13.337], [5.126, 5.354, 17.164], [4.855, 9.67, 21.332], [0.615, 0.916, 24.626], [8.605, 0.866, 19.764], [8.292, 8.342, 17.852], [0.226, 7.912, 20.304], [4.447, 6.899, 18.238], [1.654, 2.662, 23.777], [0.614, 7.91, 24.624], [2.786, 7.812, 19.998], [1.532, 9.543, 20.123], [0.283, 4.535, 20.585], [8.386, 3.861, 17.86], [2.392, 2.677, 21.934], [8.928, 9.133, 11.833], [2.968, 7.83, 17.696], [1.527, 9.992, 14.395], [6.907, 10.449, 10.951], [6.792, 8.269, 15.485], [6.648, 2.77, 17.942], [2.712, 0.952, 12.548], [2.778, 4.49, 20.063], [0.404, 4.177, 16.518], [5.222, 4.004, 14.413], [5.018, 7.893, 14.42], [3.667, 0.507, 16.348], [5.976, 7.905, 10.455], [4.277, 2.277, 14.21], [6.874, 6.228, 17.206], [3.404, 4.717, 13.275], [3.655, 7.953, 16.005], [8.441, 4.605, 13.24], [9.039, 1.144, 12.376], [8.232, 8.188, 13.783], [0.285, 9.753, 15.769], [3.066, 0.976, 14.688], [2.092, 2.522, 18.183], [9.835, 6.082, 18.761], [2.79, 9.336, 12.489], [6.021, 4.531, 12.288]]}, "run_times": ["melt and quench of 2 cells with the learned potential PET-MAD, 64 runs (170 atoms): 2,002 to 7,638 s each on 4 vCPUs (AMD EPYC, Intel Xeon).", "r²SCAN relaxation, 128 runs (170 atoms): 120 to 1,322 s each on 16 vCPUs (AMD EPYC, Intel Xeon).", "HSE06 single point, 4 runs (170 atoms): 693 to 792 s each on 16 vCPUs (AMD EPYC)."]}